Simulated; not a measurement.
{"formula": "Li3Cu2Br6", "space_group": "R-3m", "property": "band gap", "method": {"name": "HSE06, without phonons or spin–orbit coupling", "program": "dft", "known_error": "In our tests HSE06 and r²SCAN disagreed on which magnets are half-metals, as on Co₂MnSi and Co₂FeSi, and we have no test of one spin's gap against measurement."}, "notes": ["HSE06 exaggerates a metal's splitting of the spins, and can make a half-metal of one that really has no such gap, or no moments.", "The calculation keeps the crystal's symmetry, so it could miss a gap that needs orbitals or charges to order, or atoms to pair.", "The remaining notes are on the crystal's structure and ground state.", "r²SCAN binds monovalent Cu in halides too weakly against divalent Cu and the metal, by 0.3 to 0.5 eV for each Cu atom in our tests against measurement. So it makes the real CuCl, CuBr and CuI unstable, and halides with less Cu too stable.", "Without a U, r²SCAN+rVV10 can turn an insulating oxide or halide with moments into a metal.", "r²SCAN+rVV10 can give a metal moments that are too large, or that the real one lacks, and can choose the wrong order."], "caution": "The crystal's structure or ground state is in some doubt; see the notes after the results.", "values": {"band_gap_eV": 0.0, "gap_of_one_spin_eV": 4.7, "sizes_of_the_largest_moments_within_atomic_spheres_μB": {"Cu": 0.27, "Br": 0.14}}, "structure": {"cell": {"a": 3.797, "c": 55.719}, "sites": [["Li", "3a", 0, 0, 0], ["Li", "6c", 0, 0, 0.2767], ["Cu", "6c", 0, 0, 0.4511], ["Br", "6c", 0, 0, 0.0852], ["Br", "6c", 0, 0, 0.1952], ["Br", "6c", 0, 0, 0.3617]], "relaxed_in": "r²SCAN+rVV10", "starting_structure": "a calculated one from the Alexandria database"}, "ground_state": {"method": "r²SCAN+rVV10", "program": "dft", "energy_above_hull_meV_per_atom": 46, "band_gap_eV": 0.0, "magnetic_order": "ferromagnetic", "kind_of_order_is_decided_in_this_method": false}, "notes_on_the_results": {"notes": ["It is a half-metal in HSE06: the majority spin has a gap of 4.70 eV, with the Fermi level about 0.5 eV above the gap's lower edge.", "In r²SCAN+rVV10 it is a half-metal too.", "The remaining notes are on the crystal's structure and ground state.", "The magnetic order is undecided, since the lowest states are too close to rank with confidence.", "The Cu ions lie on a symmetry axis and, by a rough count from the net moment, may have their d level partly filled. Uniform strains that split it led to no clearly lower state, but no run started from a Jahn–Teller distortion that alternates from ion to ion. So r²SCAN+rVV10 could have missed a gap that needs such a distortion, or an order of the orbitals or charges."]}, "run_times": {"this_property": ["HSE06 single point with band energies (11 atoms, 100 k-points, bands at 6 k-points, spin-polarised): 47 s on 16 vCPUs (AMD EPYC).", "PBEsol+U single point (11 atoms, 16 k-points, spin-polarised): 6 s on 4 vCPUs (Intel Xeon).", "HSE06 single point (11 atoms, 100 k-points, spin-polarised): 22 s on 16 vCPUs (AMD EPYC).", "Together these used 19 vCPU-minutes."]}}